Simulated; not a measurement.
{"material": "amorphous Be₀.₉Ga₀.₁O₁.₀₅ on GaN", "family": "amorphous insulators on GaN and silicon carbide", "design": {"channel": "GaN", "host": "Be", "guest": "Ga", "share": 0.1, "nitrogen": 0}, "what": "one periodic stack of amorphous Be₀.₉Ga₀.₁O₁.₀₅ and GaN(0001), with two interfaces", "formula": "Be68Ga128H18N120O89", "method": "Quenched from the melt with the learned potential PET-MAD, and partly relaxed in r²SCAN with the channel's inner planes held. The barriers use this stack's line-up, HSE06 edges for the channel, and dielectric-dependent PBE0 edges for the vibrating glass. The channel is two mirrored halves, whose backs are capped with hydrogen and face each other across a gap.", "check_against_measurements": {"summary": "Barriers for holes were compared with 18 photoemission values from three groups, mostly of simple oxides on GaN. A change of insulator within one group's values was 0.63 eV off, against 1.03 eV for predicting no change, but among the metal oxides alone it was hardly better than predicting no change. Barriers for electrons failed the same check (1.6 eV off, no better than no change), and oxynitrides, the interface's own dipole and the other properties are unchecked.", "properties": {"barrier for holes": {"bar": "missed, with an error in a change of 0.63 eV, where 0.5 was allowed and predicting no change gives 1.03", "least_change_taken_as_resolved": "0.65 eV"}}, "failed": {"barrier for electrons": "an error in a change of 1.63 eV, against a bar of 0.50 and 1.60 for predicting no change"}}, "known_limit": "Against 12 measured cases on GaN and SiC, ten of this method's conduction edges were within about 0.8 eV, as often high as low. MgO's was about 3 eV too low, and that of an oxide of Al and Ti 1.5 eV too high. So a change in the barrier for electrons between insulators was no better than predicting none.", "caveats": ["By our own rule, a cell is partly crystallised if its cations' strongest Bragg peak is over half a perfect crystal's. Glassy ones have 0.15 to 0.4 of it, and some lie between.", "The hybrid's gaps of these glasses can miss those of real films by about 2 eV either way. Silica's is 9.9 eV against a measured 8.9 (Afanas'ev and Stesmans, 2000), and MgO's barriers on GaN are 2.3 eV for holes and 0.1 for electrons, against a measured 1.2 and 2.8 (Supardan and colleagues, 2019)."], "quench_ps": 14.7, "partly_crystallised": false, "strongest_bragg_peak_of_the_cations": 0.11, "barriers_ev": {"electrons": 2.069, "holes": 2.223}, "r2scan_gap_at_one_k_point_ev": 2.315, "largest_force_left_ev_angstrom": 0.063, "structure_from_learned_potential": {"lattice_angstrom": [[9.567, 5.524, 0.0], [-9.567, 5.524, 0.0], [0.0, 0.0, 46.41]], "sites_fractional": [["Ga", 0.0024, 0.4997, 0.6023], ["Ga", 0.1674, 0.8332, 0.6025], ["Ga", 0.9957, 0.9923, 0.6015], ["Ga", 0.169, 0.3367, 0.6041], ["Ga", 0.3325, 0.6724, 0.6032], ["Ga", 0.3334, 0.1754, 0.6063], ["Ga", 0.5115, 0.5034, 0.6065], ["Ga", 0.6589, 0.8288, 0.6042], ["Ga", 0.5062, 0.0018, 0.6084], ["Ga", 0.6617, 0.3276, 0.6042], ["Ga", 0.8383, 0.6671, 0.6035], ["Ga", 0.8333, 0.1634, 0.6033], ["N", 0.1647, 0.6655, 0.5887], ["N", 0.3385, 0.0066, 0.5938], ["N", 0.1631, 0.1656, 0.5914], ["N", 0.3407, 0.5045, 0.5926], ["N", 0.499, 0.8372, 0.5896], ["N", 0.4992, 0.3345, 0.5899], ["N", 0.6721, 0.6686, 0.5908], ["N", 0.829, 0.9947, 0.5902], ["N", 0.6676, 0.1646, 0.5909], ["N", 0.8312, 0.4957, 0.5911], ["N", 0.0012, 0.8306, 0.5885], ["N", 0.0007, 0.3315, 0.5903], ["Ga", 0.1667, 0.6666, 0.5475], ["Ga", 0.3358, 0.002, 0.5499], ["Ga", 0.167, 0.1668, 0.5488], ["Ga", 0.3355, 0.5012, 0.5494], ["Ga", 0.5002, 0.8348, 0.5485], ["Ga", 0.4998, 0.3337, 0.5487], ["Ga", 0.667, 0.6668, 0.5488], ["Ga", 0.8319, 0.9988, 0.5483], ["Ga", 0.6659, 0.1656, 0.5489], ["Ga", 0.8324, 0.499, 0.5486], ["Ga", 0.9999, 0.8325, 0.5474], ["Ga", 0.0, 0.3327, 0.5482], ["N", 0.0, 0.5, 0.5348], ["N", 0.1667, 0.8333, 0.5348], ["N", 0.0, 0.0, 0.5348], ["N", 0.1667, 0.3333, 0.5348], ["N", 0.3333, 0.6667, 0.5348], ["N", 0.3333, 0.1667, 0.5348], ["N", 0.5, 0.5, 0.5348], ["N", 0.6667, 0.8333, 0.5348], ["N", 0.5, 0.0, 0.5348], ["N", 0.6667, 0.3333, 0.5348], ["N", 0.8333, 0.6667, 0.5348], ["N", 0.8333, 0.1667, 0.5348], ["Ga", 0.0, 0.5, 0.4926], ["Ga", 0.1667, 0.8333, 0.4926], ["Ga", 0.0, 0.0, 0.4926], ["Ga", 0.1667, 0.3333, 0.4926], ["Ga", 0.3333, 0.6667, 0.4926], ["Ga", 0.3333, 0.1667, 0.4926], ["Ga", 0.5, 0.5, 0.4926], ["Ga", 0.6667, 0.8333, 0.4926], ["Ga", 0.5, 0.0, 0.4926], ["Ga", 0.6667, 0.3333, 0.4926], ["Ga", 0.8333, 0.6667, 0.4926], ["Ga", 0.8333, 0.1667, 0.4926], ["N", 0.1667, 0.6667, 0.4788], ["N", 0.3333, 1.0, 0.4788], ["N", 0.1667, 0.1667, 0.4788], ["N", 0.3333, 0.5, 0.4788], ["N", 0.5, 0.8333, 0.4788], ["N", 0.5, 0.3333, 0.4788], ["N", 0.6667, 0.6667, 0.4788], ["N", 0.8333, 1.0, 0.4788], ["N", 0.6667, 0.1667, 0.4788], ["N", 0.8333, 0.5, 0.4788], ["N", 0.0, 0.8333, 0.4788], ["N", 1.0, 0.3333, 0.4788], ["Ga", 0.1667, 0.6667, 0.4367], ["Ga", 0.3333, 1.0, 0.4367], ["Ga", 0.1667, 0.1667, 0.4367], ["Ga", 0.3333, 0.5, 0.4367], ["Ga", 0.5, 0.8333, 0.4367], ["Ga", 0.5, 0.3333, 0.4367], ["Ga", 0.6667, 0.6667, 0.4367], ["Ga", 0.8333, 1.0, 0.4367], ["Ga", 0.6667, 0.1667, 0.4367], ["Ga", 0.8333, 0.5, 0.4367], ["Ga", 0.0, 0.8333, 0.4367], ["Ga", 1.0, 0.3333, 0.4367], ["N", 0.0, 0.5, 0.4229], ["N", 0.1667, 0.8333, 0.4229], ["N", 0.0, 0.0, 0.4229], ["N", 0.1667, 0.3333, 0.4229], ["N", 0.3333, 0.6667, 0.4229], ["N", 0.3333, 0.1667, 0.4229], ["N", 0.5, 0.5, 0.4229], ["N", 0.6667, 0.8333, 0.4229], ["N", 0.5, 0.0, 0.4229], ["N", 0.6667, 0.3333, 0.4229], ["N", 0.8333, 0.6667, 0.4229], ["N", 0.8333, 0.1667, 0.4229], ["Ga", 0.0, 0.5, 0.3807], ["Ga", 0.1667, 0.8333, 0.3807], ["Ga", 0.0, 0.0, 0.3807], ["Ga", 0.1667, 0.3333, 0.3807], ["Ga", 0.3333, 0.6667, 0.3807], ["Ga", 0.3333, 0.1667, 0.3807], ["Ga", 0.5, 0.5, 0.3807], ["Ga", 0.6667, 0.8333, 0.3807], ["Ga", 0.5, 0.0, 0.3807], ["Ga", 0.6667, 0.3333, 0.3807], ["Ga", 0.8333, 0.6667, 0.3807], ["Ga", 0.8333, 0.1667, 0.3807], ["N", 0.1667, 0.6667, 0.3669], ["N", 0.3333, 1.0, 0.3669], ["N", 0.1667, 0.1667, 0.3669], ["N", 0.3333, 0.5, 0.3669], ["N", 0.5, 0.8333, 0.3669], ["N", 0.5, 0.3333, 0.3669], ["N", 0.6667, 0.6667, 0.3669], ["N", 0.8333, 1.0, 0.3669], ["N", 0.6667, 0.1667, 0.3669], ["N", 0.8333, 0.5, 0.3669], ["N", 0.0, 0.8333, 0.3669], ["N", 1.0, 0.3333, 0.3669], ["H", 0.3333, 1.0, 0.3449], ["H", 0.1667, 0.1667, 0.3449], ["H", 0.3333, 0.5, 0.3449], ["H", 0.5, 0.8333, 0.3449], ["H", 0.6667, 0.6667, 0.3449], ["H", 0.6667, 0.1667, 0.3449], ["H", 0.8333, 0.5, 0.3449], ["H", 0.0, 0.8333, 0.3449], ["H", 1.0, 0.3333, 0.3449], ["Ga", 0.0001, 0.496, 0.0025], ["Ga", 0.167, 0.8284, 0.0023], ["Ga", 0.0003, 0.0059, 0.9961], ["Ga", 0.1654, 0.3319, 0.0007], ["Ga", 0.3339, 0.662, 0.002], ["Ga", 0.3369, 0.1635, 0.9983], ["Ga", 0.4911, 0.4876, 0.9969], ["Ga", 0.6735, 0.8295, 0.999], ["Ga", 0.5025, 1.0, 0.0006], ["Ga", 0.6706, 0.3286, 0.9989], ["Ga", 0.8396, 0.6676, 0.9997], ["Ga", 0.8288, 0.1603, 0.0001], ["N", 0.1667, 0.6622, 0.0161], ["N", 0.3331, 0.9966, 0.014], ["N", 0.1695, 0.1642, 0.0124], ["N", 0.3341, 0.4958, 0.0149], ["N", 0.5048, 0.8315, 0.0123], ["N", 0.5039, 0.3295, 0.0123], ["N", 0.6634, 0.6564, 0.0117], ["N", 0.8359, 0.998, 0.014], ["N", 0.6673, 0.1654, 0.0151], ["N", 0.8328, 0.4987, 0.0136], ["N", 0.0023, 0.8394, 0.0128], ["N", 0.9956, 0.3269, 0.0141], ["Ga", 0.1668, 0.6661, 0.0571], ["Ga", 0.3337, 0.0004, 0.0559], ["Ga", 0.1667, 0.1654, 0.055], ["Ga", 0.3339, 0.4991, 0.0562], ["Ga", 0.5013, 0.8336, 0.0554], ["Ga", 0.5007, 0.3332, 0.0549], ["Ga", 0.6654, 0.6644, 0.0547], ["Ga", 0.8344, 0.9999, 0.0556], ["Ga", 0.6672, 0.1671, 0.0563], ["Ga", 0.8326, 0.4997, 0.0558], ["Ga", 0.0001, 0.8353, 0.0554], ["Ga", 0.9993, 0.3319, 0.0561], ["N", 0.0, 0.5, 0.0698], ["N", 0.1667, 0.8333, 0.0698], ["N", 0.0, 0.0, 0.0698], ["N", 0.1667, 0.3333, 0.0698], ["N", 0.3333, 0.6667, 0.0698], ["N", 0.3333, 0.1667, 0.0698], ["N", 0.5, 0.5, 0.0698], ["N", 0.6667, 0.8333, 0.0698], ["N", 0.5, 0.0, 0.0698], ["N", 0.6667, 0.3333, 0.0698], ["N", 0.8333, 0.6667, 0.0698], ["N", 0.8333, 0.1667, 0.0698], ["Ga", 0.0, 0.5, 0.1119], ["Ga", 0.1667, 0.8333, 0.1119], ["Ga", 0.0, 0.0, 0.1119], ["Ga", 0.1667, 0.3333, 0.1119], ["Ga", 0.3333, 0.6667, 0.1119], ["Ga", 0.3333, 0.1667, 0.1119], ["Ga", 0.5, 0.5, 0.1119], ["Ga", 0.6667, 0.8333, 0.1119], ["Ga", 0.5, 0.0, 0.1119], ["Ga", 0.6667, 0.3333, 0.1119], ["Ga", 0.8333, 0.6667, 0.1119], ["Ga", 0.8333, 0.1667, 0.1119], ["N", 0.1667, 0.6667, 0.1257], ["N", 0.3333, 1.0, 0.1257], ["N", 0.1667, 0.1667, 0.1257], ["N", 0.3333, 0.5, 0.1257], ["N", 0.5, 0.8333, 0.1257], ["N", 0.5, 0.3333, 0.1257], ["N", 0.6667, 0.6667, 0.1257], ["N", 0.8333, 1.0, 0.1257], ["N", 0.6667, 0.1667, 0.1257], ["N", 0.8333, 0.5, 0.1257], ["N", 0.0, 0.8333, 0.1257], ["N", 1.0, 0.3333, 0.1257], ["Ga", 0.1667, 0.6667, 0.1679], ["Ga", 0.3333, 1.0, 0.1679], ["Ga", 0.1667, 0.1667, 0.1679], ["Ga", 0.3333, 0.5, 0.1679], ["Ga", 0.5, 0.8333, 0.1679], ["Ga", 0.5, 0.3333, 0.1679], ["Ga", 0.6667, 0.6667, 0.1679], ["Ga", 0.8333, 1.0, 0.1679], ["Ga", 0.6667, 0.1667, 0.1679], ["Ga", 0.8333, 0.5, 0.1679], ["Ga", 0.0, 0.8333, 0.1679], ["Ga", 1.0, 0.3333, 0.1679], ["N", 0.0, 0.5, 0.1817], ["N", 0.1667, 0.8333, 0.1817], ["N", 0.0, 0.0, 0.1817], ["N", 0.1667, 0.3333, 0.1817], ["N", 0.3333, 0.6667, 0.1817], ["N", 0.3333, 0.1667, 0.1817], ["N", 0.5, 0.5, 0.1817], ["N", 0.6667, 0.8333, 0.1817], ["N", 0.5, 0.0, 0.1817], ["N", 0.6667, 0.3333, 0.1817], ["N", 0.8333, 0.6667, 0.1817], ["N", 0.8333, 0.1667, 0.1817], ["Ga", 0.0, 0.5, 0.2238], ["Ga", 0.1667, 0.8333, 0.2238], ["Ga", 0.0, 0.0, 0.2238], ["Ga", 0.1667, 0.3333, 0.2238], ["Ga", 0.3333, 0.6667, 0.2238], ["Ga", 0.3333, 0.1667, 0.2238], ["Ga", 0.5, 0.5, 0.2238], ["Ga", 0.6667, 0.8333, 0.2238], ["Ga", 0.5, 0.0, 0.2238], ["Ga", 0.6667, 0.3333, 0.2238], ["Ga", 0.8333, 0.6667, 0.2238], ["Ga", 0.8333, 0.1667, 0.2238], ["N", 0.1667, 0.6667, 0.2376], ["N", 0.3333, 1.0, 0.2376], ["N", 0.1667, 0.1667, 0.2376], ["N", 0.3333, 0.5, 0.2376], ["N", 0.5, 0.8333, 0.2376], ["N", 0.5, 0.3333, 0.2376], ["N", 0.6667, 0.6667, 0.2376], ["N", 0.8333, 1.0, 0.2376], ["N", 0.6667, 0.1667, 0.2376], ["N", 0.8333, 0.5, 0.2376], ["N", 0.0, 0.8333, 0.2376], ["N", 1.0, 0.3333, 0.2376], ["H", 0.3333, 1.0, 0.2596], ["H", 0.1667, 0.1667, 0.2596], ["H", 0.3333, 0.5, 0.2596], ["H", 0.5, 0.8333, 0.2596], ["H", 0.6667, 0.6667, 0.2596], ["H", 0.6667, 0.1667, 0.2596], ["H", 0.8333, 0.5, 0.2596], ["H", 0.0, 0.8333, 0.2596], ["H", 1.0, 0.3333, 0.2596], ["O", 0.5654, 0.1142, 0.7312], ["O", 0.1059, 0.6426, 0.8253], ["O", 0.8241, 0.6678, 0.735], ["Be", 0.1668, 0.9697, 0.7944], ["O", 0.2335, 0.1329, 0.7847], ["Be", 0.2951, 0.4798, 0.9505], ["Be", 0.2174, 0.7559, 0.6566], ["Be", 0.951, 0.1891, 0.7541], ["O", 0.0859, 0.3382, 0.7479], ["O", 0.9604, 0.9372, 0.6403], ["Be", 0.9003, 0.5429, 0.6551], ["O", 0.9618, 0.0048, 0.8318], ["Ga", 0.4155, 0.5716, 0.7039], ["Be", 0.4742, 0.8146, 0.6533], ["O", 0.541, 0.9851, 0.6477], ["Be", 0.7484, 0.7236, 0.8864], ["O", 0.9139, 0.5968, 0.8664], ["O", 0.8938, 0.0681, 0.7759], ["Be", 0.8036, 0.7652, 0.9459], ["Be", 0.6606, 0.1438, 0.9495], ["Be", 0.0772, 0.4375, 0.7208], ["Ga", 0.2327, 0.5149, 0.7614], ["O", 0.8309, 0.4548, 0.9159], ["O", 0.8971, 0.5536, 0.7838], ["O", 0.5266, 0.7118, 0.8911], ["Be", 0.3717, 0.6527, 0.9051], ["O", 0.0721, 0.7098, 0.9147], ["Be", 0.9365, 0.588, 0.8987], ["Be", 0.7426, 0.4941, 0.7976], ["Be", 0.4791, 0.0606, 0.8995], ["O", 0.7113, 0.7818, 0.7821], ["Be", 0.4051, 0.303, 0.9396], ["Be", 0.3689, 0.1361, 0.8509], ["O", 0.1717, 0.949, 0.8299], ["O", 0.0099, 0.0333, 0.8858], ["Be", 0.831, 0.7621, 0.7954], ["O", 0.1546, 0.6202, 0.7708], ["O", 0.5382, 0.3446, 0.9165], ["Be", 0.6897, 0.0796, 0.6637], ["O", 0.9921, 0.0517, 0.955], ["O", 0.9591, 0.3877, 0.849], ["O", 0.816, 0.8796, 0.7302], ["Be", 0.4946, 0.1941, 0.7201], ["O", 0.1148, 0.0361, 0.7332], ["O", 0.5979, 0.7843, 0.6416], ["O", 0.0513, 0.8779, 0.6882], ["O", 0.3601, 0.834, 0.7372], ["Be", 0.8638, 0.4362, 0.9469], ["Be", 0.0666, 0.4065, 0.6574], ["O", 0.8117, 0.4569, 0.6793], ["O", 0.6582, 0.5749, 0.8737], ["O", 0.0082, 0.4982, 0.6428], ["O", 0.7799, 0.1152, 0.9617], ["O", 0.7343, 0.841, 0.9612], ["Be", 0.0468, 0.5971, 0.7946], ["Be", 0.6326, 0.7932, 0.675], ["O", 0.0186, 0.3586, 0.6892], ["O", 0.728, 0.2106, 0.6873], ["O", 0.7719, 0.9869, 0.913], ["Be", 0.272, 0.3855, 0.8997], ["Be", 0.4136, 0.3147, 0.7052], ["O", 0.7691, 0.8582, 0.8665], ["Ga", 0.4357, 0.7757, 0.8594], ["Be", 0.0132, 0.3047, 0.8661], ["O", 0.1582, 0.3344, 0.9614], ["O", 0.3118, 0.3602, 0.8215], ["O", 0.3773, 0.2201, 0.7318], ["O", 0.1653, 0.7866, 0.9636], ["O", 0.8591, 0.659, 0.6448], ["Be", 0.2732, 0.3249, 0.6598], ["Be", 0.8423, 0.8438, 0.8399], ["O", 0.4076, 0.4238, 0.8777], ["Be", 0.2244, 0.7863, 0.7571], ["O", 0.2114, 0.7503, 0.6893], ["O", 0.8814, 0.6969, 0.96], ["O", 0.8627, 0.1574, 0.8685], ["O", 0.5082, 0.0386, 0.9621], ["Be", 0.983, 0.2139, 0.7023], ["Be", 0.7512, 0.9147, 0.7619], ["O", 0.3224, 0.7266, 0.6403], ["Be", 0.2367, 0.8077, 0.9069], ["O", 0.6123, 0.2847, 0.6421], ["O", 0.4435, 0.6269, 0.8406], ["Be", 0.7209, 0.7059, 0.7181], ["Be", 0.507, 0.5849, 0.8675], ["O", 0.2904, 0.6214, 0.9635], ["Be", 0.3437, 0.2487, 0.8066], ["O", 0.5556, 0.6114, 0.7299], ["Be", 0.3803, 0.0365, 0.947], ["O", 0.641, 0.9376, 0.7433], ["Be", 0.3227, 0.7401, 0.7094], ["O", 0.3524, 0.1573, 0.9582], ["O", 0.2333, 0.8804, 0.7834], ["Be", 0.1564, 0.1661, 0.889], ["Be", 0.0104, 0.8332, 0.6553], ["Ga", 0.8907, 0.0268, 0.6612], ["O", 0.719, 0.4368, 0.8285], ["O", 0.3445, 0.9609, 0.9174], ["O", 0.7145, 0.3179, 0.9592], ["Be", 0.1119, 0.0263, 0.8467], ["O", 0.3053, 0.7315, 0.8895], ["O", 0.5956, 0.9629, 0.8748], ["Ga", 0.2411, 0.8302, 0.8211], ["Be", 0.7044, 0.6139, 0.6597], ["Be", 0.8749, 0.3773, 0.6953], ["O", 0.4484, 0.2196, 0.8235], ["O", 0.9827, 0.887, 0.7845], ["O", 0.6215, 0.4846, 0.781], ["Be", 0.7265, 0.089, 0.8952], ["Be", 0.6726, 0.3292, 0.9212], ["O", 0.6441, 0.1584, 0.9133], ["O", 0.0335, 0.1217, 0.6877], ["O", 0.2946, 0.5096, 0.9175], ["Be", 0.9662, 0.0168, 0.7963], ["Be", 0.7104, 0.1535, 0.7186], ["Be", 0.5115, 0.9544, 0.7406], ["Be", 0.1623, 0.6396, 0.9582], ["O", 0.3415, 0.2477, 0.644], ["Be", 0.6558, 0.8715, 0.8888], ["O", 0.4196, 0.8884, 0.8328], ["Be", 0.6087, 0.2801, 0.8287], ["O", 0.8579, 0.1496, 0.7247], ["O", 0.6678, 0.1797, 0.8359], ["Ga", 0.9687, 0.8575, 0.7436], ["O", 0.4512, 0.089, 0.869], ["O", 0.8316, 0.7866, 0.9134], ["O", 0.6989, 0.7026, 0.6842], ["O", 0.1329, 0.8145, 0.6413], ["O", 0.2527, 0.5626, 0.721], ["O", 0.5299, 0.2939, 0.6908], ["Be", 0.5056, 0.3311, 0.6539], ["Be", 0.9922, 0.5431, 0.8477], ["Be", 0.778, 0.5713, 0.8484], ["O", 0.463, 0.7444, 0.6878], ["Be", 0.5412, 0.0417, 0.8503], ["O", 0.086, 0.766, 0.7366], ["Be", 0.9018, 0.0365, 0.8631], ["O", 0.7271, 0.9612, 0.6838], ["Be", 0.7563, 0.9725, 0.7187], ["Be", 0.8155, 0.2461, 0.8473], ["O", 0.4278, 0.4424, 0.959], ["Be", 0.378, 0.5167, 0.8158], ["Be", 0.0274, 0.7314, 0.9455], ["Be", 0.6708, 0.3097, 0.6742], ["O", 0.0061, 0.5156, 0.9621], ["Be", 0.2464, 0.1357, 0.7511], ["Be", 0.1229, 0.8033, 0.7038], ["O", 0.1675, 0.3594, 0.6444], ["Ga", 0.9222, 0.5816, 0.7442], ["O", 0.9377, 0.4472, 0.7259], ["O", 0.8332, 0.139, 0.643], ["Be", 0.8101, 0.0021, 0.9486], ["O", 0.2311, 0.2409, 0.9183], ["O", 0.569, 0.4963, 0.6445], ["O", 0.1514, 0.3135, 0.8737], ["O", 0.8193, 0.7109, 0.8265], ["Be", 0.0762, 0.0185, 0.7012], ["Be", 0.8924, 0.9453, 0.9073], ["O", 0.3458, 0.3918, 0.6898], ["Be", 0.124, 0.2004, 0.945], ["Ga", 0.5705, 0.6048, 0.7693], ["Be", 0.5429, 0.4346, 0.8913], ["Be", 0.2838, 0.3222, 0.8541], ["O", 0.3876, 0.5562, 0.7825], ["O", 0.2422, 0.1586, 0.8608]]}, "structure_after_r2scan": {"lattice_angstrom": [[9.567, 5.524, 0.0], [-9.567, 5.524, 0.0], [0.0, 0.0, 46.41]], "sites_fractional": [["Ga", 0.0013, 0.5015, 0.6025], ["Ga", 0.167, 0.8354, 0.6028], ["Ga", 0.9952, 0.994, 0.6016], ["Ga", 0.1682, 0.339, 0.6043], ["Ga", 0.3321, 0.6748, 0.6037], ["Ga", 0.3325, 0.1776, 0.6067], ["Ga", 0.5105, 0.5049, 0.6065], ["Ga", 0.6579, 0.8298, 0.6044], ["Ga", 0.506, 0.0036, 0.6083], ["Ga", 0.6599, 0.3284, 0.6046], ["Ga", 0.8373, 0.6683, 0.6037], ["Ga", 0.8332, 0.1656, 0.6034], ["N", 0.1642, 0.6675, 0.589], ["N", 0.3381, 0.0087, 0.5938], ["N", 0.1625, 0.1676, 0.5915], ["N", 0.3401, 0.5066, 0.5928], ["N", 0.4983, 0.8385, 0.5896], ["N", 0.4983, 0.3358, 0.59], ["N", 0.6716, 0.6701, 0.5909], ["N", 0.8285, 0.9965, 0.5904], ["N", 0.6675, 0.1667, 0.591], ["N", 0.83, 0.4969, 0.5913], ["N", 0.0004, 0.8319, 0.5887], ["N", 0.0004, 0.3337, 0.5903], ["Ga", 0.1667, 0.6669, 0.5478], ["Ga", 0.3358, 0.0025, 0.5501], ["Ga", 0.167, 0.1672, 0.5489], ["Ga", 0.3355, 0.5017, 0.5495], ["Ga", 0.5, 0.8349, 0.5486], ["Ga", 0.4996, 0.3338, 0.5488], ["Ga", 0.667, 0.667, 0.5489], ["Ga", 0.8317, 0.999, 0.5484], ["Ga", 0.6658, 0.1659, 0.549], ["Ga", 0.8322, 0.4991, 0.5488], ["Ga", 0.9998, 0.8325, 0.5475], ["Ga", 0.0, 0.3331, 0.5483], ["N", 0.0, 0.5, 0.5348], ["N", 0.1667, 0.8333, 0.5348], ["N", 0.0, 0.0, 0.5348], ["N", 0.1667, 0.3333, 0.5348], ["N", 0.3333, 0.6667, 0.5348], ["N", 0.3333, 0.1667, 0.5348], ["N", 0.5, 0.5, 0.5348], ["N", 0.6667, 0.8333, 0.5348], ["N", 0.5, 0.0, 0.5348], ["N", 0.6667, 0.3333, 0.5348], ["N", 0.8333, 0.6667, 0.5348], ["N", 0.8333, 0.1667, 0.5348], ["Ga", 0.0, 0.5, 0.4926], ["Ga", 0.1667, 0.8333, 0.4926], ["Ga", 0.0, 0.0, 0.4926], ["Ga", 0.1667, 0.3333, 0.4926], ["Ga", 0.3333, 0.6667, 0.4926], ["Ga", 0.3333, 0.1667, 0.4926], ["Ga", 0.5, 0.5, 0.4926], ["Ga", 0.6667, 0.8333, 0.4926], ["Ga", 0.5, 0.0, 0.4926], ["Ga", 0.6667, 0.3333, 0.4926], ["Ga", 0.8333, 0.6667, 0.4926], ["Ga", 0.8333, 0.1667, 0.4926], ["N", 0.1667, 0.6667, 0.4788], ["N", 0.3333, 1.0, 0.4788], ["N", 0.1667, 0.1667, 0.4788], ["N", 0.3333, 0.5, 0.4788], ["N", 0.5, 0.8333, 0.4788], ["N", 0.5, 0.3333, 0.4788], ["N", 0.6667, 0.6667, 0.4788], ["N", 0.8333, 1.0, 0.4788], ["N", 0.6667, 0.1667, 0.4788], ["N", 0.8333, 0.5, 0.4788], ["N", 0.0, 0.8333, 0.4788], ["N", 1.0, 0.3333, 0.4788], ["Ga", 0.1667, 0.6667, 0.4367], ["Ga", 0.3333, 1.0, 0.4367], ["Ga", 0.1667, 0.1667, 0.4367], ["Ga", 0.3333, 0.5, 0.4367], ["Ga", 0.5, 0.8333, 0.4367], ["Ga", 0.5, 0.3333, 0.4367], ["Ga", 0.6667, 0.6667, 0.4367], ["Ga", 0.8333, 1.0, 0.4367], ["Ga", 0.6667, 0.1667, 0.4367], ["Ga", 0.8333, 0.5, 0.4367], ["Ga", 0.0, 0.8333, 0.4367], ["Ga", 1.0, 0.3333, 0.4367], ["N", 0.0, 0.5, 0.4229], ["N", 0.1667, 0.8333, 0.4229], ["N", 0.0, 0.0, 0.4229], ["N", 0.1667, 0.3333, 0.4229], ["N", 0.3333, 0.6667, 0.4229], ["N", 0.3333, 0.1667, 0.4229], ["N", 0.5, 0.5, 0.4229], ["N", 0.6667, 0.8333, 0.4229], ["N", 0.5, 0.0, 0.4229], ["N", 0.6667, 0.3333, 0.4229], ["N", 0.8333, 0.6667, 0.4229], ["N", 0.8333, 0.1667, 0.4229], ["Ga", 0.0, 0.5, 0.3807], ["Ga", 0.1667, 0.8333, 0.3807], ["Ga", 0.0, 0.0, 0.3807], ["Ga", 0.1667, 0.3333, 0.3807], ["Ga", 0.3333, 0.6667, 0.3807], ["Ga", 0.3333, 0.1667, 0.3807], ["Ga", 0.5, 0.5, 0.3807], ["Ga", 0.6667, 0.8333, 0.3807], ["Ga", 0.5, 0.0, 0.3807], ["Ga", 0.6667, 0.3333, 0.3807], ["Ga", 0.8333, 0.6667, 0.3807], ["Ga", 0.8333, 0.1667, 0.3807], ["N", 0.1667, 0.6667, 0.3669], ["N", 0.3333, 1.0, 0.3669], ["N", 0.1667, 0.1667, 0.3669], ["N", 0.3333, 0.5, 0.3669], ["N", 0.5, 0.8333, 0.3669], ["N", 0.5, 0.3333, 0.3669], ["N", 0.6667, 0.6667, 0.3669], ["N", 0.8333, 1.0, 0.3669], ["N", 0.6667, 0.1667, 0.3669], ["N", 0.8333, 0.5, 0.3669], ["N", 0.0, 0.8333, 0.3669], ["N", 1.0, 0.3333, 0.3669], ["H", 0.3333, 1.0, 0.3449], ["H", 0.1667, 0.1667, 0.3449], ["H", 0.3333, 0.5, 0.3449], ["H", 0.5, 0.8333, 0.3449], ["H", 0.6667, 0.6667, 0.3449], ["H", 0.6667, 0.1667, 0.3449], ["H", 0.8333, 0.5, 0.3449], ["H", 0.0, 0.8333, 0.3449], ["H", 1.0, 0.3333, 0.3449], ["Ga", 0.9985, 0.4957, 0.0025], ["Ga", 0.1657, 0.8291, 0.0023], ["Ga", 0.9986, 0.0074, 0.9971], ["Ga", 0.165, 0.3322, 0.0017], ["Ga", 0.3336, 0.6631, 0.002], ["Ga", 0.3363, 0.1654, 0.9988], ["Ga", 0.4928, 0.4917, 0.9981], ["Ga", 0.6725, 0.8316, 0.9992], ["Ga", 0.5019, 0.0016, 0.0006], ["Ga", 0.6705, 0.3305, 0.9993], ["Ga", 0.8395, 0.6706, 0.9995], ["Ga", 0.828, 0.1606, 0.0], ["N", 0.1659, 0.6627, 0.0159], ["N", 0.3324, 0.9977, 0.0138], ["N", 0.1695, 0.165, 0.0131], ["N", 0.334, 0.4976, 0.0152], ["N", 0.5038, 0.8329, 0.0124], ["N", 0.5038, 0.3313, 0.0127], ["N", 0.6646, 0.6595, 0.0121], ["N", 0.834, 0.9989, 0.0145], ["N", 0.6672, 0.1668, 0.0151], ["N", 0.833, 0.5012, 0.0136], ["N", 0.002, 0.8405, 0.0131], ["N", 0.9948, 0.3274, 0.0142], ["Ga", 0.1667, 0.6662, 0.057], ["Ga", 0.3334, 0.0004, 0.0559], ["Ga", 0.1667, 0.1653, 0.0553], ["Ga", 0.3338, 0.4995, 0.0564], ["Ga", 0.5013, 0.8338, 0.0554], ["Ga", 0.5008, 0.3333, 0.0551], ["Ga", 0.6658, 0.6651, 0.0549], ["Ga", 0.834, 0.0001, 0.0559], ["Ga", 0.6672, 0.1672, 0.0563], ["Ga", 0.8325, 0.5002, 0.0558], ["Ga", 0.0, 0.8354, 0.0554], ["Ga", 0.9988, 0.3319, 0.0562], ["N", 0.0, 0.5, 0.0698], ["N", 0.1667, 0.8333, 0.0698], ["N", 0.0, 0.0, 0.0698], ["N", 0.1667, 0.3333, 0.0698], ["N", 0.3333, 0.6667, 0.0698], ["N", 0.3333, 0.1667, 0.0698], ["N", 0.5, 0.5, 0.0698], ["N", 0.6667, 0.8333, 0.0698], ["N", 0.5, 0.0, 0.0698], ["N", 0.6667, 0.3333, 0.0698], ["N", 0.8333, 0.6667, 0.0698], ["N", 0.8333, 0.1667, 0.0698], ["Ga", 0.0, 0.5, 0.1119], ["Ga", 0.1667, 0.8333, 0.1119], ["Ga", 0.0, 0.0, 0.1119], ["Ga", 0.1667, 0.3333, 0.1119], ["Ga", 0.3333, 0.6667, 0.1119], ["Ga", 0.3333, 0.1667, 0.1119], ["Ga", 0.5, 0.5, 0.1119], ["Ga", 0.6667, 0.8333, 0.1119], ["Ga", 0.5, 0.0, 0.1119], ["Ga", 0.6667, 0.3333, 0.1119], ["Ga", 0.8333, 0.6667, 0.1119], ["Ga", 0.8333, 0.1667, 0.1119], ["N", 0.1667, 0.6667, 0.1257], ["N", 0.3333, 1.0, 0.1257], ["N", 0.1667, 0.1667, 0.1257], ["N", 0.3333, 0.5, 0.1257], ["N", 0.5, 0.8333, 0.1257], ["N", 0.5, 0.3333, 0.1257], ["N", 0.6667, 0.6667, 0.1257], ["N", 0.8333, 1.0, 0.1257], ["N", 0.6667, 0.1667, 0.1257], ["N", 0.8333, 0.5, 0.1257], ["N", 0.0, 0.8333, 0.1257], ["N", 1.0, 0.3333, 0.1257], ["Ga", 0.1667, 0.6667, 0.1679], ["Ga", 0.3333, 1.0, 0.1679], ["Ga", 0.1667, 0.1667, 0.1679], ["Ga", 0.3333, 0.5, 0.1679], ["Ga", 0.5, 0.8333, 0.1679], ["Ga", 0.5, 0.3333, 0.1679], ["Ga", 0.6667, 0.6667, 0.1679], ["Ga", 0.8333, 1.0, 0.1679], ["Ga", 0.6667, 0.1667, 0.1679], ["Ga", 0.8333, 0.5, 0.1679], ["Ga", 0.0, 0.8333, 0.1679], ["Ga", 1.0, 0.3333, 0.1679], ["N", 0.0, 0.5, 0.1817], ["N", 0.1667, 0.8333, 0.1817], ["N", 0.0, 0.0, 0.1817], ["N", 0.1667, 0.3333, 0.1817], ["N", 0.3333, 0.6667, 0.1817], ["N", 0.3333, 0.1667, 0.1817], ["N", 0.5, 0.5, 0.1817], ["N", 0.6667, 0.8333, 0.1817], ["N", 0.5, 0.0, 0.1817], ["N", 0.6667, 0.3333, 0.1817], ["N", 0.8333, 0.6667, 0.1817], ["N", 0.8333, 0.1667, 0.1817], ["Ga", 0.0, 0.5, 0.2238], ["Ga", 0.1667, 0.8333, 0.2238], ["Ga", 0.0, 0.0, 0.2238], ["Ga", 0.1667, 0.3333, 0.2238], ["Ga", 0.3333, 0.6667, 0.2238], ["Ga", 0.3333, 0.1667, 0.2238], ["Ga", 0.5, 0.5, 0.2238], ["Ga", 0.6667, 0.8333, 0.2238], ["Ga", 0.5, 0.0, 0.2238], ["Ga", 0.6667, 0.3333, 0.2238], ["Ga", 0.8333, 0.6667, 0.2238], ["Ga", 0.8333, 0.1667, 0.2238], ["N", 0.1667, 0.6667, 0.2376], ["N", 0.3333, 1.0, 0.2376], ["N", 0.1667, 0.1667, 0.2376], ["N", 0.3333, 0.5, 0.2376], ["N", 0.5, 0.8333, 0.2376], ["N", 0.5, 0.3333, 0.2376], ["N", 0.6667, 0.6667, 0.2376], ["N", 0.8333, 1.0, 0.2376], ["N", 0.6667, 0.1667, 0.2376], ["N", 0.8333, 0.5, 0.2376], ["N", 0.0, 0.8333, 0.2376], ["N", 1.0, 0.3333, 0.2376], ["H", 0.3333, 1.0, 0.2596], ["H", 0.1667, 0.1667, 0.2596], ["H", 0.3333, 0.5, 0.2596], ["H", 0.5, 0.8333, 0.2596], ["H", 0.6667, 0.6667, 0.2596], ["H", 0.6667, 0.1667, 0.2596], ["H", 0.8333, 0.5, 0.2596], ["H", 0.0, 0.8333, 0.2596], ["H", 1.0, 0.3333, 0.2596], ["O", 0.5585, 0.1238, 0.7321], ["O", 0.0867, 0.6414, 0.8262], ["O", 0.8154, 0.6708, 0.7358], ["Be", 0.1472, 0.9737, 0.7953], ["O", 0.2208, 0.1375, 0.7853], ["Be", 0.2921, 0.4777, 0.9512], ["Be", 0.2175, 0.7631, 0.6572], ["Be", 0.9449, 0.1967, 0.7537], ["O", 0.0814, 0.3458, 0.748], ["O", 0.9612, 0.9424, 0.6405], ["Be", 0.8958, 0.5446, 0.6551], ["O", 0.9304, 0.0038, 0.8304], ["Ga", 0.4107, 0.5796, 0.704], ["Be", 0.4733, 0.8189, 0.6537], ["O", 0.5414, 0.9888, 0.6476], ["Be", 0.6721, 0.6919, 0.8932], ["O", 0.8947, 0.6016, 0.8667], ["O", 0.8812, 0.0748, 0.775], ["Be", 0.7955, 0.7675, 0.9455], ["Be", 0.6602, 0.1486, 0.9499], ["Be", 0.0726, 0.4445, 0.721], ["Ga", 0.2251, 0.5223, 0.762], ["O", 0.8277, 0.4596, 0.916], ["O", 0.8849, 0.5519, 0.7841], ["O", 0.5275, 0.7062, 0.8953], ["Be", 0.3678, 0.6486, 0.9077], ["O", 0.0634, 0.7188, 0.9141], ["Be", 0.9246, 0.5974, 0.8987], ["Be", 0.7313, 0.497, 0.7979], ["Be", 0.473, 0.0525, 0.8988], ["O", 0.6969, 0.791, 0.7822], ["Be", 0.4334, 0.3209, 0.9439], ["Be", 0.3507, 0.143, 0.8525], ["O", 0.1398, 0.9441, 0.8306], ["O", 0.9873, 0.0188, 0.8815], ["Be", 0.8136, 0.7686, 0.7961], ["O", 0.1459, 0.6259, 0.7719], ["O", 0.5364, 0.35, 0.9169], ["Be", 0.6888, 0.0843, 0.6637], ["O", 0.9852, 0.0527, 0.9578], ["O", 0.932, 0.3876, 0.8488], ["O", 0.8084, 0.8835, 0.7305], ["Be", 0.4891, 0.2041, 0.7211], ["O", 0.1084, 0.0392, 0.7338], ["O", 0.5956, 0.7862, 0.6417], ["O", 0.0491, 0.8842, 0.6885], ["O", 0.3525, 0.8411, 0.7386], ["Be", 0.8615, 0.439, 0.9468], ["Be", 0.0626, 0.4099, 0.6575], ["O", 0.8071, 0.4579, 0.6794], ["O", 0.6285, 0.5634, 0.8734], ["O", 0.0046, 0.5013, 0.6429], ["O", 0.7796, 0.1193, 0.9615], ["O", 0.7267, 0.8425, 0.9611], ["Be", 0.034, 0.5966, 0.7951], ["Be", 0.6319, 0.7972, 0.6751], ["O", 0.0161, 0.365, 0.6894], ["O", 0.721, 0.2106, 0.6878], ["O", 0.7599, 0.9875, 0.9128], ["Be", 0.2434, 0.3735, 0.9004], ["Be", 0.4098, 0.3239, 0.7057], ["O", 0.7454, 0.8702, 0.867], ["Ga", 0.4116, 0.7759, 0.8599], ["Be", 0.9906, 0.3084, 0.8655], ["O", 0.1622, 0.3338, 0.9628], ["O", 0.2944, 0.3649, 0.8218], ["O", 0.3708, 0.2299, 0.7326], ["O", 0.16, 0.7839, 0.9636], ["O", 0.8557, 0.6608, 0.6449], ["Be", 0.2708, 0.3308, 0.66], ["Be", 0.8116, 0.8422, 0.8407], ["O", 0.3819, 0.4123, 0.8783], ["Be", 0.2144, 0.7934, 0.7583], ["O", 0.209, 0.7583, 0.6899], ["O", 0.8795, 0.7045, 0.9597], ["O", 0.8401, 0.1592, 0.8687], ["O", 0.5086, 0.0422, 0.9623], ["Be", 0.982, 0.2204, 0.7021], ["Be", 0.7407, 0.9222, 0.7611], ["O", 0.3212, 0.732, 0.6407], ["Be", 0.2302, 0.8088, 0.9084], ["O", 0.6073, 0.2861, 0.6424], ["O", 0.4226, 0.6274, 0.8429], ["Be", 0.7135, 0.7083, 0.7187], ["Be", 0.4801, 0.5693, 0.8673], ["O", 0.2888, 0.6219, 0.9636], ["Be", 0.3252, 0.2517, 0.8075], ["O", 0.5478, 0.6157, 0.7304], ["Be", 0.3839, 0.0443, 0.9469], ["O", 0.6364, 0.9508, 0.7412], ["Be", 0.3151, 0.7464, 0.7109], ["O", 0.3602, 0.1684, 0.9586], ["O", 0.215, 0.8842, 0.7845], ["Be", 0.1261, 0.1554, 0.8881], ["Be", 0.0123, 0.8415, 0.6556], ["Ga", 0.8918, 0.0328, 0.6611], ["O", 0.7048, 0.439, 0.829], ["O", 0.3412, 0.961, 0.9184], ["O", 0.7123, 0.3215, 0.9594], ["Be", 0.0799, 0.0183, 0.849], ["O", 0.2998, 0.7272, 0.8925], ["O", 0.5637, 0.9588, 0.8776], ["Ga", 0.214, 0.8309, 0.8222], ["Be", 0.7019, 0.6169, 0.6599], ["Be", 0.8703, 0.3806, 0.6959], ["O", 0.4299, 0.2247, 0.825], ["O", 0.9662, 0.8907, 0.7848], ["O", 0.6115, 0.4927, 0.7819], ["Be", 0.7199, 0.0945, 0.8962], ["Be", 0.671, 0.3325, 0.9206], ["O", 0.6412, 0.1648, 0.9134], ["O", 0.0333, 0.1281, 0.6878], ["O", 0.285, 0.5026, 0.9184], ["Be", 0.9439, 0.0178, 0.7962], ["Be", 0.7011, 0.1519, 0.7193], ["Be", 0.5036, 0.9636, 0.7406], ["Be", 0.1589, 0.6384, 0.9591], ["O", 0.339, 0.2529, 0.6442], ["Be", 0.6346, 0.8749, 0.8902], ["O", 0.3936, 0.8902, 0.8343], ["Be", 0.5899, 0.2834, 0.829], ["O", 0.8569, 0.156, 0.724], ["O", 0.643, 0.1772, 0.8361], ["Ga", 0.9601, 0.8613, 0.7441], ["O", 0.4329, 0.0943, 0.8703], ["O", 0.7993, 0.7711, 0.9125], ["O", 0.6947, 0.7041, 0.6846], ["O", 0.1328, 0.8209, 0.6417], ["O", 0.2483, 0.5719, 0.7216], ["O", 0.5251, 0.3001, 0.6913], ["Be", 0.5023, 0.3355, 0.6541], ["Be", 0.9658, 0.543, 0.8475], ["Be", 0.7575, 0.5751, 0.8492], ["O", 0.4629, 0.7526, 0.688], ["Be", 0.5143, 0.0429, 0.8502], ["O", 0.0777, 0.7695, 0.737], ["Be", 0.8765, 0.0391, 0.8606], ["O", 0.7276, 0.9653, 0.6833], ["Be", 0.7551, 0.9792, 0.7178], ["Be", 0.7903, 0.2466, 0.8475], ["O", 0.4362, 0.4512, 0.9598], ["Be", 0.3621, 0.5213, 0.8165], ["Be", 0.0246, 0.7385, 0.9453], ["Be", 0.6652, 0.3111, 0.6747], ["O", 0.0037, 0.5135, 0.9621], ["Be", 0.2383, 0.142, 0.7518], ["Be", 0.1178, 0.8084, 0.7045], ["O", 0.1642, 0.3637, 0.6444], ["Ga", 0.914, 0.5852, 0.7447], ["O", 0.9333, 0.4533, 0.7261], ["O", 0.8345, 0.146, 0.6433], ["Be", 0.8089, 0.0038, 0.9485], ["O", 0.1869, 0.226, 0.9167], ["O", 0.567, 0.4996, 0.6446], ["O", 0.1273, 0.3159, 0.8724], ["O", 0.794, 0.7125, 0.8271], ["Be", 0.0745, 0.0247, 0.7017], ["Be", 0.8518, 0.9188, 0.8991], ["O", 0.3426, 0.3999, 0.6898], ["Be", 0.1097, 0.1965, 0.9457], ["Ga", 0.56, 0.6116, 0.7699], ["Be", 0.5183, 0.4212, 0.8906], ["Be", 0.257, 0.3195, 0.854], ["O", 0.379, 0.5659, 0.7837], ["O", 0.2181, 0.1577, 0.8603]]}, "definitions": "The barrier for holes is the channel's valence edge less the insulator's, and that for electrons is the insulator's conduction edge less the channel's. By our own rule, the glass's valence edge passes over one filled level for every 20 anions, which in oxides usually puts it 0.2 to 0.7 eV under the highest, and with nitrogen can put it further. Its conduction edge passes over up to as many empty levels that are spread over fewer than ten atoms.", "run_times": ["r²SCAN and HSE06 on the channel's crystal (4 atoms): 11 s on 16 vCPUs (Intel Xeon).", "melt, quench and vibrations of the glass with PET-MAD, 6 runs (156 atoms): 3,368 to 5,011 s each on 4 vCPUs (AMD EPYC).", "r²SCAN relaxation of the glass in the DFT code, 6 runs (156 atoms): 132 to 543 s each on 16 vCPUs (AMD EPYC, Intel Xeon).", "levels of the glass in the DFT code, once with HSE06 and twice with dielectric-dependent PBE0, 6 runs (156 atoms): 239 to 537 s each on 16 vCPUs (AMD EPYC, Intel Xeon).", "melt and quench of the insulator on the channel with PET-MAD, 10 runs (333 atoms): 905 to 2,586 s each on 16 vCPUs (AMD EPYC, Intel Xeon).", "r²SCAN relaxation of the stack in the DFT code, 10 runs (423 atoms): 280 to 641 s each on 16 vCPUs (AMD EPYC, Intel Xeon)."]}